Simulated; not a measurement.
{"title": "On InF₃(01-12), AlCl(CH₃)₂ hands one CH₃ to one In atom that has 2 already, and leaves with one of the surface's halogen atoms", "sort": "barrier of a ligand exchange", "process": "A model of a step in thermal atomic layer etching. Materials and reagents are varied systematically, so this pair needn't be a known or workable etch.", "equation": "F* + AlCl(CH₃)₂ → CH₃* + AlFCl(CH₃)", "notation": "A star marks what is bound to the surface. Each gas is the one written molecule, though some would condense or form dimers, as those of Al and Ga do strongly.", "surface": "InF₃(01-12). The reacting atom is one of the top In atoms, chosen for its low coordination. Before any exchange it has 6 F as neighbours, of which no F is terminal. Only paths that hand the ligand to that atom were searched. It already carries 2 CH₃ in place of as many of the surface's F, in the lowest form that a search with the potential and DFT's relaxations found. That state may be metastable, since the learned potential met a form 1.80 eV below its own lowest, in which a ligand broke up or bonded to another atom than a metal's, and which DFT didn't calculate.", "series": [{"series": "On fluorides and fluorinated surfaces, AlCl(CH₃)₂ hands one CH₃ to a metal atom that has 2 already, and leaves with one of the surface's halogen atoms", "what_changes": "the surface", "here": "InF₃(01-12)"}, {"series": "On InF₃(01-12), AlCl(CH₃)₂ hands one CH₃ after another to one In atom", "what_changes": "the number that the atom has already", "here": 2}], "method": {"slab": "The slab was cut from the crystal, at r²SCAN+rVV10's lattice, as a stoichiometric and nonpolar one whose ending the learned potential PET-MAD chose. Both its sides were relaxed in r²SCAN+rVV10 before its lowest atoms were held. As it relaxed, the face rebuilt itself, so that its top octahedra share edges in pairs, and none has a terminal F. For this record DFT relaxed all but the 24 held atoms of the slab's 102 (In₂₄C₂H₆F₇₀), in a periodic cell of 11.46 by 11.74 Å at 61° (1.17 nm²) that is 27.5 Å high.", "dft": "Plane-wave PAW DFT, with a cutoff of 570 eV (around which the plane waves fade out), the Γ point alone, Gaussian smearing of 0.02 eV and a dipole correction. Each gas is one molecule in a box, at the same cutoff. Structures were converged on r²SCAN+rVV10's own forces, to 0.03 eV/Å unless a doubt says otherwise, by our optimiser, in which a learned potential only chooses the next point. Each energy is then a single point with a search for lower electronic states, magnetic ones included. The values in HSE06-D3(BJ), rev-vdW-DF2, RPBE and ωB97M-V are such single points on r²SCAN+rVV10's structures, and not those methods' own minima or saddles. RPBE has no dispersion term, so can put a state that dispersion binds, as it does a large adsorbed molecule, far too high.", "search": "Paths were searched with the potential PET-MAD (PET-MAD-S 1.6, learned from r²SCAN without spin), with D3(BJ) added. From 32 choices of reacting atoms it relaxed 213 poses with the bonds half made, tried to climb from 44 of them to saddles, and drove the bonds from 52 other starts, and found 13 paths, repeats included. The choices were of these sorts: Al goes to a bridging F that isn't bonded to that In atom; Al goes to a bridging F of the same In atom. 2 of the lowest paths were then tried in DFT. The record gives one that runs downhill from the gas if there is one, and otherwise the lowest, preferring those without side reactions. Each saddle has a negative curvature in DFT, and was followed down on both sides. A lower path, or another reaction altogether, may exist. Any barrier between the gas and the path's start wasn't searched for in DFT. Where a path's products lie above its saddle, it was ranked mostly by their energy in the potential.", "zero_point_terms": "They are harmonic, from the vibrations of 20 atoms at and around the reacting bonds, with all the others held. None is given for a value whose free molecule isn't wholly among those atoms.", "warnings": "The optimiser's points go through the program's interface for dynamics, which can warn of a trajectory's energy whenever the search jumps to an unrelated structure. A real change of electronic state at a given structure shows against its single point, and is then listed as a doubt."}, "known_errors": ["This sort missed our check against the temperatures at which chlorosilanes begin to exchange Cl for F on fluoride powders, which tests only an order. Over 14 cases, the path's highest point over the free reagent in r²SCAN+rVV10 put 16 of 22 like pairs (73%) in the measured order, where the mark was 75% and chance gives 50%. No other reagent or sort of surface was tested. Si(CH₃)₄, which doesn't react, lay above SiCl₄ on 5 of the 5 fluorides that have both values, where the mark was 5 of 6. No single step's measured barrier was found.", "A search with twice the effort and another seed led DFT to a highest saddle or a product over 0.1 eV lower in 8 of 28 repeated cases (by up to 1.19 eV), and to another sort of outcome in 3. On bare oxides alone, it found a lower one in 4 of 7. A finer k-mesh changed 14 cases' energies by 0.003 eV on average (0.4% of their mean size), and by at most 0.01.", "Molecules and crystals passed our check of the changes between like cases, against measured or tabulated enthalpies, which include the vibrations that these energies lack. r²SCAN+rVV10's mean errors, with their shares of the enthalpies' mean size, were 0.17 eV (5%) for 19 sublimations of halides, 0.10 eV (9%) for 13 gaseous dimers and adducts, 0.31 eV (33%) for 9 gas reactions that each exchange two to four F for Cl (half of it from InF₃ alone) and 0.33 eV (35%) for 4 reactions that form gaseous acetylacetonates. In the first two groups its values mostly lie above the enthalpies. On r²SCAN+rVV10's structures the four shares were 4, 8, 50 and 52% in HSE06-D3(BJ); 11, 10, 39 and 46% in rev-vdW-DF2; 43, 42, 41 and 53% in RPBE; 4, 5, 35 and 24% in ωB97M-V.", "Energies are electronic ones, extrapolated to no smearing, with no zero-point, thermal or entropy terms and no spin–orbit coupling. They hold for this slab and coverage, and the slab's size wasn't varied for this case.", "No deeper bound state was searched for in this case."], "doubts": ["Some of these results are doubtful; see the notes after them."], "reacting_bonds": {"site_and_mechanism": "Al goes to a bridging F of the same In atom", "bonds_to_form": ["C109–In22", "Al103–F74"], "bonds_to_break": ["Al103–C109"], "bonds_free_to_break_or_stay": ["F74–In20", "F74–In22"]}, "outcome": "One saddle was found on the path. The step's largest rise is from the path's end to the products apart.", "values": [{"quantity": "barrier, with further reactions", "definition": "The energy of the saddle less that of the adsorbed complex. The path itself starts 1.10 eV above the latter, and no barrier between those two was calculated. It isn't that of the equation as written, since other bonds have changed too (in the saddle, In22–C99 parted).", "eV": {"r²SCAN+rVV10": 2.14, "HSE06-D3(BJ)": 1.96, "rev-vdW-DF2": 1.72, "RPBE": 1.07, "ωB97M-V": 1.94}, "agreement": "The slab's 4 methods with dispersion span 0.42 eV, or 20% of r²SCAN+rVV10's value.", "zero_point_term_to_add_eV": {"r²SCAN+rVV10": -0.04}}, {"quantity": "saddle's energy from the gas, with further reactions", "definition": "The energy of the saddle less that of the reactants apart. It's negative where the saddle lies below the gas's level. It isn't that of the equation as written, since other bonds have changed too (in the saddle, In22–C99 parted).", "eV": {"r²SCAN+rVV10": -0.5, "HSE06-D3(BJ)": -0.64, "rev-vdW-DF2": -0.6, "RPBE": -0.34, "ωB97M-V": -0.64}, "agreement": "The slab's 4 methods with dispersion agree on the sign, and span 0.14 eV, or 28% of r²SCAN+rVV10's value. RPBE, without dispersion, has the same sign as r²SCAN+rVV10."}, {"quantity": "reverse barrier, with further reactions", "definition": "The energy of the saddle less that of the path's end. It isn't that of the equation as written, since other bonds have changed too (in the saddle, In22–C99 parted; in the path's end, In22–C99 parted).", "eV": {"r²SCAN+rVV10": 2.3, "HSE06-D3(BJ)": 2.35, "rev-vdW-DF2": 2.17, "RPBE": 2.15, "ωB97M-V": 2.25}, "agreement": "The slab's 4 methods with dispersion span 0.18 eV, or 8% of r²SCAN+rVV10's value.", "zero_point_term_to_add_eV": {"r²SCAN+rVV10": -0.04}}, {"quantity": "largest rise, with further reactions", "definition": "Each method's own largest rise from one state to a later one, between the reactants and the products, among the states that it calculated. In r²SCAN+rVV10 it's from the path's end to the products apart. It isn't that of the equation as written, since other bonds have changed too (in the surface after the step, In22–C99 parted; in the path's end, In22–C99 parted).", "eV": {"r²SCAN+rVV10": 3.06, "HSE06-D3(BJ)": 2.84, "rev-vdW-DF2": 2.53, "RPBE": 1.43, "ωB97M-V": 2.94}, "agreement": "The slab's 4 methods with dispersion span 0.53 eV, or 17% of r²SCAN+rVV10's value."}, {"quantity": "adsorption energy", "definition": "The energy of the adsorbed complex less that of the reactants apart. It's negative where the gas binds. That state is a chemically bound adduct, with Al103–F88 formed. Only places near the reacting sites were searched.", "eV": {"r²SCAN+rVV10": -2.64, "HSE06-D3(BJ)": -2.6, "rev-vdW-DF2": -2.32, "RPBE": -1.4, "ωB97M-V": -2.58}, "agreement": "The slab's 4 methods with dispersion agree on the sign, and span 0.32 eV, or 12% of r²SCAN+rVV10's value. RPBE, without dispersion, has the same sign as r²SCAN+rVV10."}, {"quantity": "reaction energy, with further reactions", "definition": "The energy of the products apart less that of the reactants apart. It's negative where the step releases energy. The surface after was relaxed from this path's end, and may not be in its lowest form. It isn't that of the equation as written, since other bonds have changed too (in the surface after the step, In22–C99 parted).", "eV": {"r²SCAN+rVV10": 0.26, "HSE06-D3(BJ)": -0.15, "rev-vdW-DF2": -0.24, "RPBE": -1.06, "ωB97M-V": 0.05}, "agreement": "The slab's 4 methods with dispersion disagree on the sign, and span 0.50 eV, or 192% of r²SCAN+rVV10's value. RPBE, without dispersion, has the opposite sign to r²SCAN+rVV10."}, {"quantity": "reaction energy before anything leaves, with further reactions", "definition": "The energy of the path's end less that of the reactants apart. It isn't that of the equation as written, since other bonds have changed too (in the path's end, In22–C99 parted).", "eV": {"r²SCAN+rVV10": -2.8, "HSE06-D3(BJ)": -2.99, "rev-vdW-DF2": -2.77, "RPBE": -2.49, "ωB97M-V": -2.89}, "agreement": "The slab's 4 methods with dispersion agree on the sign, and span 0.22 eV, or 8% of r²SCAN+rVV10's value. RPBE, without dispersion, has the same sign as r²SCAN+rVV10."}, {"quantity": "desorption energy of what leaves, with further reactions", "definition": "The energy of the products apart less that of the path's end. It includes the surface's relaxation afterwards, and no barrier to it was searched for. It isn't that of the equation as written, since other bonds have changed too (in the surface after the step, In22–C99 parted; in the path's end, In22–C99 parted).", "eV": {"r²SCAN+rVV10": 3.06, "HSE06-D3(BJ)": 2.84, "rev-vdW-DF2": 2.53, "RPBE": 1.43, "ωB97M-V": 2.94}, "agreement": "The slab's 4 methods with dispersion agree on the sign, and span 0.53 eV, or 17% of r²SCAN+rVV10's value. RPBE, without dispersion, has the same sign as r²SCAN+rVV10."}, {"quantity": "reaction energy once the surface has settled", "definition": "The same equation's energy, with the surface after in the lowest form that a separate search found for the ligand on that atom. It was relaxed by DFT, at a cutoff of 570 eV throughout, and no path to it was calculated. This record's doubts don't cover that form. In that form, 1 CH₃ lies under the surface, and no way there was calculated. So that state's energy isn't that of binding on top. In that form, a ligand is mainly bonded to a neighbouring In atom. In the search for that form, the learned potential met a form 2.40 eV below the given one, in which a ligand broke up or bonded to another atom than a metal's, and which DFT didn't calculate (DFT met a form 0.13 eV lower in which a ligand was no longer bonded to the reacting atom).", "eV": {"r²SCAN+rVV10": 0.03, "rev-vdW-DF2": -0.09, "RPBE": 0.01, "HSE06-D3(BJ)": -0.07, "ωB97M-V": 0.02}, "agreement": "The slab's 4 methods with dispersion lie on both sides of zero, and span 0.12 eV."}], "notes": ["The potential also found a route to the products apart with no saddle, whose top it puts at +0.1 eV, so the gas may be able to leave without crossing this one.", "The bond Al103–F74 is already made at the path's start, so the reagent is chemically bound there, and any barrier to that bond's forming is unknown.", "No rate is given, since the barrier or the vibrations that were calculated don't support one."], "states": {"about": "All of these are r²SCAN+rVV10's, unless a key names another method. An atom's number is its place in the cell, and a bonded neighbour is any atom within about 1.3 times the sum of the covalent radii, which at a saddle can be a mere contact. Energies count from the surface before the step, with any arriving gas far away. An imaginary wavenumber is from DFT's curvature along a direction that the optimiser's model gave, so its size is a lower limit. Stiff vibrations are the harmonic ones above 1300 cm⁻¹, of the atoms around the reacting bonds alone. A slab's gap and edges are those of the whole thin slab at its k-points, surface states and underside included, so they aren't the material's own. Where a molecule has no bound empty level, its LUMO is a state of its box. The dipole is the whole cell's, and is positive where its positive end is on top.", "in_order": [{"state": "the surface before the step", "is": "a minimum", "lengths_Å": {"F74–In20": 2.07, "F74–In22": 2.28}, "bonded_neighbours_Å": {"In20": "F74 2.07, F72 2.09, F79 2.09, F80 2.09, F73 2.10, F89 2.14", "In22": "F41 2.09, F42 2.13, F87 2.19, F74 2.28, C95 2.14, C99 2.60", "F74": "In20 2.07, In22 2.28"}, "bader_charges_e": {"In20": 2.22, "In22": 1.83, "F74": -0.77}, "gap_eV": {"r²SCAN+rVV10": 2.59, "HSE06-D3(BJ)": 3.45}, "band_edges_from_the_vacuum_eV": {"r²SCAN+rVV10": {"highest_filled": -7.2, "lowest_empty": -4.61}, "HSE06-D3(BJ)": {"highest_filled": -7.74, "lowest_empty": -4.3}}, "dipole_e_Å": 0.11}, {"state": "the arriving gas", "is": "a molecule of AlC₂H₆Cl", "lengths_Å": {"Al103–C109": 1.94}, "stiff_vibrations_per_cm": [1443, 1444, 3019, 3086, 3107], "bonded_neighbours_Å": {"Al103": "C109 1.94, C105 1.94, Cl104 2.11", "C109": "H110 1.09, H111 1.09, H112 1.09, Al103 1.94"}, "bader_charges_e": {"Al103": 2.36, "C109": -0.77}, "homo_lumo_gap_eV": {"r²SCAN+rVV10": 5.82, "HSE06-D3(BJ)": 6.49}}, {"state": "the adsorbed complex", "is": "a minimum off the path, the lowest that was found with the gas whole, which may lie at another site", "energy_eV": -2.64, "lengths_Å": {"Al103–C109": 1.96, "Al103–F88": 1.77, "Cl104–In17": 2.49}, "stiff_vibrations_per_cm": [1461, 1468, 2996, 3065, 3079], "bonded_neighbours_Å": {"In17": "F73 2.06, F68 2.06, F69 2.07, F71 2.09, F70 2.13, Cl104 2.49", "F88": "Al103 1.77, In21 2.13", "Al103": "F88 1.77, C105 1.94, C109 1.96, Cl104 2.33", "Cl104": "Al103 2.33, In17 2.49", "C109": "H112 1.09, H110 1.10, H111 1.10, Al103 1.96"}, "bader_charges_e": {"In17": 2.16, "F88": -0.86, "Al103": 2.44, "Cl104": -0.71, "C109": -0.73, "sum over the atoms from the gas": 0.21}, "gap_eV": {"r²SCAN+rVV10": 2.0, "HSE06-D3(BJ)": 2.92}, "dipole_e_Å": -0.02, "other_bonds_since_the_reactants": "In17–Cl104 and F88–Al103 formed, and In17–F88 parted"}, {"state": "the path's start", "is": "a minimum", "energy_eV": -1.54, "lengths_Å": {"C109–In22": 4.04, "Al103–F74": 1.83, "Al103–C109": 1.94, "F74–In20": 2.18, "F74–In22": 3.11}, "other_bonds_since_the_reactants": "In17–Cl104 formed"}, {"state": "the saddle", "is": "a saddle", "energy_eV": -0.5, "lengths_Å": {"C109–In22": 2.17, "Al103–F74": 1.71, "Al103–C109": 2.88, "F74–In20": 2.29, "F74–In22": 3.67}, "angles_deg": {"Al103–C109–In22": 88, "F74–In22–C109": 79, "C109–Al103–F74": 113, "In20–F74–Al103": 146, "In22–F74–Al103": 72}, "imaginary_wavenumber_per_cm": 60, "stiff_vibrations_per_cm": [1412, 1471, 2967, 3055, 3143], "bonded_neighbours_Å": {"In20": "F80 2.06, F72 2.07, F73 2.07, F79 2.08, F89 2.11, F74 2.29", "In22": "F41 2.11, F87 2.13, C95 2.14, C109 2.17", "F74": "Al103 1.71, In20 2.29", "Al103": "F74 1.71, C105 1.92, Cl104 2.08", "C109": "H110 1.09, H112 1.09, H111 1.10, In22 2.17"}, "bader_charges_e": {"In20": 2.22, "In22": 1.53, "F74": -0.88, "Al103": 2.44, "C109": -0.43}, "gap_eV": {"r²SCAN+rVV10": 2.81, "HSE06-D3(BJ)": 3.68}, "dipole_e_Å": 0.72, "other_bonds_since_the_reactants": "In21–F42 formed, and In22–F42 and In22–C99 parted"}, {"state": "the path's end", "is": "a minimum", "energy_eV": -2.8, "lengths_Å": {"C109–In22": 2.13, "Al103–F74": 1.77, "Al103–C109": 5.51, "F74–In20": 2.14, "F74–In22": 4.43}, "stiff_vibrations_per_cm": [1445, 1454, 3057, 3149, 3161], "bonded_neighbours_Å": {"In20": "F80 2.07, F72 2.09, F79 2.09, F73 2.09, F89 2.12, F74 2.14", "In22": "C109 2.13, C95 2.14, F41 2.20, F87 2.21", "F74": "Al103 1.77, In20 2.14", "Al103": "F88 1.75, F74 1.77, C105 1.94, Cl104 2.12", "C109": "H112 1.09, H111 1.09, H110 1.09, In22 2.13"}, "bader_charges_e": {"In20": 2.23, "In22": 1.47, "F74": -0.85, "Al103": 2.51, "C109": -0.37}, "gap_eV": {"r²SCAN+rVV10": 2.14, "HSE06-D3(BJ)": 2.98}, "dipole_e_Å": 0.03, "other_bonds_since_the_reactants": "In21–F42 and F88–Al103 formed, and In21–F88, In22–F42 and In22–C99 parted"}, {"state": "the surface after the step", "is": "a minimum", "lengths_Å": {"C109–In22": 2.13}, "stiff_vibrations_per_cm": [1450, 1459, 3047, 3145, 3150], "bonded_neighbours_Å": {"In20": "F73 2.01, F80 2.04, F79 2.05, F72 2.06, F89 2.10", "In22": "C109 2.13, C95 2.13, F41 2.16, F87 2.21", "C109": "H112 1.09, H111 1.09, H110 1.09, In22 2.13"}, "bader_charges_e": {"In20": 2.2, "In22": 1.48, "C109": -0.37}, "gap_eV": {"r²SCAN+rVV10": 2.16, "HSE06-D3(BJ)": 3.0}, "band_edges_from_the_vacuum_eV": {"r²SCAN+rVV10": {"highest_filled": -6.81, "lowest_empty": -4.66}, "HSE06-D3(BJ)": {"highest_filled": -7.34, "lowest_empty": -4.35}}, "dipole_e_Å": 0.08, "other_bonds_since_the_reactants": "In21–F42 formed, and In21–F88, In22–F42 and In22–C99 parted"}, {"state": "the leaving gas", "is": "a molecule of AlCH₃ClF", "lengths_Å": {"Al103–F74": 1.64}, "bonded_neighbours_Å": {"F74": "Al103 1.64", "Al103": "F74 1.64, C105 1.92, Cl104 2.09"}, "bader_charges_e": {"F74": -0.89, "Al103": 2.44}, "homo_lumo_gap_eV": {"r²SCAN+rVV10": 6.89, "HSE06-D3(BJ)": 7.41}}]}, "structures": {"about": "Positions in Å of the reacting groups and the atoms that hold them, with the vacuum along +z. The minima and saddles are r²SCAN+rVV10's. The slab is periodic in its plane, so two bonded atoms may be printed a cell apart.", "the path's start": "In17 1.63 4.86 15.11; In20 5.02 2.79 14.92; In22 1.44 -0.12 15.13; F41 -0.24 1.01 15.48; F42 1.46 0.61 13.19; F72 4.33 1.95 13.14; F73 3.55 4.18 14.51; F74 3.42 2.03 16.18; F79 6.09 1.15 15.59; F80 6.42 3.72 13.71; F87 0.31 -1.59 14.20; F88 0.13 3.70 16.27; F89 6.26 3.97 16.18; C95 1.99 -0.90 17.03; Al103 3.10 2.54 17.91; Cl104 2.75 4.72 17.44; C105 4.82 2.33 18.80; H106 5.06 1.28 18.96; H107 5.65 2.78 18.26; H108 4.80 2.80 19.79; C109 1.43 1.87 18.64; H110 1.55 0.98 19.26; H111 1.03 2.65 19.30; H112 0.65 1.68 17.90", "the saddle": "In17 1.61 4.72 14.78; In20 5.12 2.49 14.89; In22 1.07 -0.43 17.41; F41 0.59 0.46 15.56; F42 0.96 0.89 13.09; F72 4.42 1.74 13.09; F73 3.41 3.63 14.68; F74 3.79 1.92 16.66; F79 6.26 0.88 15.52; F80 6.52 3.41 13.68; F87 -0.33 -1.88 16.71; F88 0.78 3.14 15.91; F89 6.33 3.66 16.16; C95 2.60 -1.85 17.89; Al103 3.02 2.45 18.09; Cl104 2.58 4.48 18.10; C105 3.51 1.44 19.65; H106 3.35 0.36 19.55; H107 4.57 1.59 19.85; H108 2.96 1.79 20.53; C109 0.37 1.36 18.43; H110 0.52 1.34 19.51; H111 0.73 2.31 18.02; H112 -0.70 1.40 18.20", "the path's end": "In17 1.93 4.98 14.78; In20 5.27 2.58 14.90; In22 0.40 -0.07 17.61; F41 0.52 1.51 16.08; F42 0.82 0.75 13.21; F72 4.47 1.79 13.15; F73 3.76 3.98 14.50; F74 4.03 2.27 16.61; F79 6.30 0.87 15.50; F80 6.63 3.47 13.61; F87 0.22 -1.28 15.77; F88 1.97 4.02 16.66; F89 6.68 3.62 16.10; C95 2.32 -0.89 18.03; Al103 3.18 3.35 17.73; Cl104 4.54 4.90 18.19; C105 2.27 2.43 19.18; H106 2.70 1.47 19.45; H107 2.30 3.05 20.08; H108 1.21 2.29 18.95; C109 -1.47 0.48 18.46; H110 -1.34 0.67 19.53; H111 -1.83 1.38 17.97; H112 -2.19 -0.32 18.32"}, "notes_on_the_results": {"doubts": ["The path's start lies 1.10 eV above the adsorbed complex. No path up to it was converged, so a higher saddle may lie there.", "By the saddle, In22–C99 parted too. The equation doesn't show that, and the energies include it.", "Another proposed path, which might be lower, came to nothing in DFT. It reacted in another way first.", "By the saddle, In22–C99 parted too. The equation doesn't show that, so the barrier may be partly another reaction's.", "In the adsorbed complex, from which the barrier counts, the gas is bonded to In17 and F88 and not to the reacting site. In r²SCAN+rVV10 1.10 eV of that value is its move from there to the path's start."]}, "run_times": ["search for low forms with the learned potential PET-MAD and D3(BJ), 7 runs (92 to 105 atoms): 863 to 4,858 s each on 16 vCPUs (AMD EPYC, Intel Xeon).", "r²SCAN+rVV10 relaxation, with the learned potential PET-MAD choosing the steps, 19 runs (96 to 112 atoms): 27 to 448 s each on 16 vCPUs (AMD EPYC, Intel Xeon, Intel Xeon 6975P-C).", "r²SCAN+rVV10 single point, with a search for lower electronic states, 22 runs (96 to 112 atoms): 42 to 233 s each on 16 vCPUs (AMD EPYC, Intel Xeon, Intel Xeon 6975P-C).", "search for a molecule's low forms with the learned potential OrbMol-v2, 2 runs (7 to 10 atoms): 16 to 21 s each on 8 vCPUs (AMD EPYC).", "search for the step's paths with the learned potential PET-MAD and D3(BJ) (112 atoms): 14,088 s on 16 vCPUs (AMD EPYC).", "r²SCAN+rVV10 relaxation of a molecule in the DFT code, with the learned potential PET-MAD choosing the steps, 3 runs (7 to 10 atoms): 19 to 53 s each on 8 vCPUs (AMD EPYC, Intel Xeon).", "r²SCAN+rVV10 single point of a molecule in the DFT code, with a search for lower electronic states, 5 runs (7 to 10 atoms): 25 to 56 s each on 8 vCPUs (AMD EPYC, Intel Xeon).", "r²SCAN+rVV10 search for saddles and their ends in the DFT code, with the learned potential PET-MAD choosing the steps (112 atoms): 9,886 s on 16 vCPUs (Intel Xeon).", "rev-vdW-DF2 single point of a molecule in the DFT code, with a search for lower electronic states, 4 runs (7 to 10 atoms): 18 to 49 s each on 8 vCPUs (AMD EPYC, Intel Xeon).", "RPBE single point of a molecule in the DFT code, with a search for lower electronic states, 4 runs (7 to 10 atoms): 11 to 74 s each on 8 vCPUs (AMD EPYC, Intel Xeon).", "HSE06-D3(BJ) single point of a molecule in the DFT code, with a search for lower electronic states, 4 runs (7 to 10 atoms): 32 to 60 s each on 8 vCPUs (AMD EPYC, Intel Xeon).", "ωB97M-V single point of a molecule in the DFT code, with a search for lower electronic states, 2 runs (7 to 10 atoms): 50 to 140 s each on 8 vCPUs (AMD EPYC, Intel Xeon).", "rev-vdW-DF2 single point, with a search for lower electronic states, 4 runs (96 to 105 atoms): 29 to 69 s each on 16 vCPUs (AMD EPYC, Intel Xeon).", "RPBE single point, with a search for lower electronic states, 4 runs (96 to 105 atoms): 19 to 92 s each on 16 vCPUs (AMD EPYC, Intel Xeon, Intel Xeon 6975P-C).", "HSE06-D3(BJ) single point, with a search for lower electronic states, 2 runs (102 to 105 atoms): 18 to 20 s each on one H100.", "ωB97M-V single point, with a search for lower electronic states, 2 runs (102 to 105 atoms): 26 to 39 s each on one H100.", "rev-vdW-DF2 single points on 4 structures in the DFT code, with a search for lower electronic states (112 atoms): 192 s on 16 vCPUs (Intel Xeon).", "RPBE single points on 4 structures in the DFT code, with a search for lower electronic states (112 atoms): 155 s on 16 vCPUs (Intel Xeon).", "HSE06-D3(BJ) single points on 4 structures in the DFT code, with a search for lower electronic states (112 atoms): 104 s on one H100.", "ωB97M-V single points on 4 structures in the DFT code, with a search for lower electronic states (112 atoms): 126 s on one H100.", "r²SCAN+rVV10 force constants by finite differences in the DFT code, 5 runs (102 to 112 atoms): 721 to 1,417 s each on 16 vCPUs (Intel Xeon).", "r²SCAN+rVV10 force constants by finite differences in the DFT code, 2 runs (7 to 10 atoms): 203 to 736 s each on 8 vCPUs (Intel Xeon).", "search for low forms with the learned potential PET-MAD and D3(BJ) (96 atoms): 1,426 s on 32 vCPUs (AMD EPYC).", "HSE06-D3(BJ) single point, with a search for lower electronic states (96 atoms): 15 s on one H200.", "ωB97M-V single point, with a search for lower electronic states (96 atoms): 20 s on one H200.", "HSE06-D3(BJ) single point, with a search for lower electronic states (102 atoms): 180 s on 16 vCPUs (AMD EPYC).", "ωB97M-V single point, with a search for lower electronic states (102 atoms): 1,284 s on 16 vCPUs (AMD EPYC 9755).", "r²SCAN+rVV10 relaxation of a molecule in the DFT code, with the learned potential OrbMol-v2 choosing the steps, 2 runs (7 to 10 atoms): 19 to 20 s each on 16 vCPUs (AMD EPYC).", "a run of the DFT code that needed more memory, 2 runs (7 to 10 atoms): 33 to 47 s each on 8 vCPUs (AMD EPYC).", "ωB97M-V single point of a molecule in the DFT code, with a search for lower electronic states, 2 runs (7 to 10 atoms): 16 to 17 s each on one H200."]}